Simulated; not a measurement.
{"formula": "Al4Sb3As", "space_group": "P-43m", "property": "a dopant's or impurity's charge states, levels and formation energy", "of": {"defect": "interstitial C"}, "series": ["Guests between the atoms in Al4Sb3As (P-43m)", "C between the atoms in different crystals"], "results": {"r²SCAN+rVV10": {"method": {"name": "r²SCAN+rVV10 supercell at one k-point, searched from several starting structures in PBEsol, with more supplied afterwards, corrected for its size, and set against HSE06's band edges, with the energies of the states that are stable or nearly so from a larger supercell of 96 atoms at four k-points", "program": "VASP 6.6.1 for the supercells and the alignment of the band edges, and our DFT code for the host's permittivities, gap in HSE06 and competing phases, with our own scripts for the search, the relaxations and the size correction", "known_error": "As it's run here, against 10 measured levels of interstitials (all in Si or Ge), this method was 0.08 eV off on average, or 7% of the gap (18% at worst), where guessing mid-gap is 27% off. Any that it didn't find in the gap (2) count as at its edge. That passed our mark. The tests of the method as it's run here weren't blind: the calculation, and our rules for which values count, were refined after results on those cases had been seen, though nothing was fitted to them. Formation energies were checked only for 8 interstitial 3d metals in Si, and were 0.43 eV (16%) from measured ones on average, and mostly too low.", "formation_energies": "They are VASP's, all raised by 0.05 eV, which is our DFT code's difference from it on single points at a charge of 0, each with its own elements. That is because VASP's PAW files here are lighter."}, "values": {"host_band_gap_in_HSE06_eV": 1.42, "stable_charges": [1, 0, -2], "further_charges_may_be_stable": true, "transition_levels": [{"charges": "+1/0", "above_valence_band_eV": 0.2, "below_conduction_band_eV": 1.22}, {"charges": "0/-2", "above_valence_band_eV": 1.15, "below_conduction_band_eV": 0.28}], "formation_energy_with_fermi_level_at_valence_band_top_eV": {"+2": 3.58, "+1": 3.52, "0": 3.72, "-1": 4.88, "-2": 6.01}, "formation_energy_with_fermi_level_in_mid_gap_eV": 3.72, "growth_for_these_energies": {"favours_the_defect": "most", "chemical_potentials_from_elements_at_0_K_eV": {"C": 0.0}, "in_equilibrium_with": ["elemental C"]}, "unpaired_electrons": {"+1": 1, "0": 0, "-2": 0}}, "bader_charges": {"method": "Bader's partition of r²SCAN+rVV10's density in our DFT code, on VASP's structures and spins, in units of e. They are usually much smaller than formal charges.", "by_the_cell's_charge": {"+1": {"guest": -1.83, "nearest_neighbours": [{"element": "Al", "count": 2, "mean_charge": 2.08, "in_the_perfect_crystal": 1.91}, {"element": "Sb", "count": 1, "mean_charge": -0.19, "in_the_perfect_crystal": -1.87}]}, "0": {"guest": -2.94, "nearest_neighbours": [{"element": "Al", "count": 4, "mean_charge": 2.0, "in_the_perfect_crystal": 1.91}]}, "−2": {"guest": -2.39, "nearest_neighbours": [{"element": "Al", "count": 3, "mean_charge": 2.04, "in_the_perfect_crystal": 1.91}, {"element": "As", "count": 1, "mean_charge": -1.12, "in_the_perfect_crystal": -2.03}]}}}, "second_code": {"method": "Our DFT code repeated the stable states in r²SCAN+rVV10 as single points on VASP's structures and spins, with its own PAW files and its own energies of the elements. It then searched each for a lower electronic state, with the spin free and the atoms held. The structures, the band edges, any change in a larger supercell and any hydrogen-like estimate are taken from the first calculation, so those aren't checked.", "levels_above_valence_band": {"(+1/0)": {"VASP_eV": 0.2, "dft_eV": 0.22, "difference_as_percent_of_the_gap": 1.5}, "(0/−2)": {"VASP_eV": 1.15, "dft_eV": 1.14, "difference_as_percent_of_the_gap": -0.1}}, "formation_energy_from_the_elements_in_mid_gap": {"VASP_eV": 3.67, "dft_eV": 3.72, "difference_as_percent": 1.5}, "search_by_charge": {"+1": "It found no state more than 0.05 eV lower.", "0": "It found no state more than 0.05 eV lower.", "−2": "It found no state more than 0.05 eV lower."}}, "g0w0": {"method": "Our DFT code ran G₀W₀ from r²SCAN, without spin–orbit coupling, on the host's own cell, with a k-mesh of 4×4×4, and on the defect's closed shells, with the supercell's 48 sites and one k-point. A closed shell's quasiparticle gives the level with the atoms held, and our own code corrects that for the cell's size, taking its charge as a point. VASP's energy of the relaxation that follows is added where an electron leaves, and subtracted where one arrives. A level that takes several electrons at once is the mean of its steps. These levels weren't converged in the cell's size or checked against measurements, and a d or f level can depend strongly on the functional from which G₀W₀ starts.", "host's_gap_eV": 1.66, "levels": {"(+1/0)": {"r²SCAN+rVV10's_level_as_percent_of_HSE06's_gap": 14, "G₀W₀'s_level_above_its_valence_band_eV": 0.1, "as_percent_of_its_gap": 6, "steps": [{"from_charge": 0, "to_charge": 1, "G₀W₀'s_level_with_the_atoms_held_eV": -0.31, "r²SCAN+rVV10's_relaxation_energy_eV": 0.43, "doubt": "Relaxed from its copy nearest the initial structure, the final state lies 0.15 eV higher in this supercell, so the relaxation energy is unsure by at least that difference.", "change_in_a_larger_supercell_eV": -0.01}]}, "(0/−2)": {"r²SCAN+rVV10's_level_as_percent_of_HSE06's_gap": 80, "G₀W₀'s_level_above_its_valence_band_eV": 1.29, "as_percent_of_its_gap": 77, "steps": [{"from_charge": 0, "to_charge": -1, "G₀W₀'s_level_with_the_atoms_held_eV": 1.95, "r²SCAN+rVV10's_relaxation_energy_eV": 0.58, "doubt": "Relaxed from its copy nearest the initial structure, the final state lies 0.10 eV higher in this supercell, so the relaxation energy is unsure by at least that difference.", "change_in_a_larger_supercell_eV": -0.04}, {"from_charge": -2, "to_charge": -1, "G₀W₀'s_level_with_the_atoms_held_eV": 1.08, "r²SCAN+rVV10's_relaxation_energy_eV": 0.15, "change_in_a_larger_supercell_eV": 0.01}]}}}}, "HSE06": {"method": {"name": "HSE06 supercell at one k-point, with the atoms relaxed from where r²SCAN+rVV10 left them after a search in PBEsol, and from the structures that were supplied afterwards, and corrected for its size, with r²SCAN+rVV10's changes of energy in a larger supercell of 96 atoms at four k-points", "program": "Our DFT code, after the semilocal runs in VASP 6.6.1, with our own scripts for the search, the relaxations and the size correction", "known_error": "As it's run here, against 9 measured levels of interstitials (all in Si or Ge), this method was 0.13 eV off on average, or 12% of the gap (28% at worst), where guessing mid-gap is 26% off. Any that it didn't find in the gap (2) count as at its edge. That missed our pass mark, since it lacked over a fifth of the levels. It gave no value for 1 more. The tests of the method as it's run here weren't blind: the calculation, and our rules for which values count, were refined after results on those cases had been seen, though nothing was fitted to them."}, "values": {"host_band_gap_eV": 1.42, "stable_charges": [1, 0, -2], "further_charges_may_be_stable": true, "transition_levels": [{"charges": "+1/0", "above_valence_band_eV": 0.02, "below_conduction_band_eV": 1.41}, {"charges": "0/-2", "above_valence_band_eV": 1.12, "below_conduction_band_eV": 0.31}]}}, "DD-RSH-CAM": {"method": {"name": "DD-RSH-CAM supercell at one k-point, with the atoms relaxed from where r²SCAN+rVV10 left them after a search in PBEsol, and from the structures that were supplied afterwards, and corrected for its size, with r²SCAN+rVV10's changes of energy in a larger supercell of 96 atoms at four k-points", "program": "Our DFT code, after the semilocal runs in VASP 6.6.1, with our own scripts for the search, the relaxations and the size correction", "known_error": "As it's run here, against 9 measured levels of interstitials (all in Si or Ge), this method was 0.23 eV off on average, or 20% of the gap (54% at worst), and mostly too high, where guessing mid-gap is 26% off. Any that it didn't find in the gap (2) count as at its edge. That missed our pass mark, since it lacked over a fifth of the levels. It gave no value for 1 more. The tests of the method as it's run here weren't blind: the calculation, and our rules for which values count, were refined after results on those cases had been seen, though nothing was fitted to them."}, "values": {"host_band_gap_eV": 1.47, "stable_charges": [2, 1, 0, -2], "further_charges_may_be_stable": true, "transition_levels": [{"charges": "+2/+1", "above_valence_band_eV": 0.03, "below_conduction_band_eV": 1.44}, {"charges": "+1/0", "above_valence_band_eV": 0.07, "below_conduction_band_eV": 1.4}, {"charges": "0/-2", "above_valence_band_eV": 1.15, "below_conduction_band_eV": 0.32}]}}}, "formation_energy_from_the_elements_in_mid_gap": {"about": "The guest comes from its element at 0 K, and any atom that it replaces returns to its own, so no compound limits their chemical potentials. The Fermi level is in the middle of HSE06's gap, and each method has its own lowest charge there. The elements have r²SCAN's structures and magnetic orders in each method, but for weak moments and moves worth under 0.05 eV, and any change that r²SCAN found in a larger supercell is added in each. Unless it's noted otherwise, the r²SCAN and rev-vdW-DF2 values are VASP's, shifted by our DFT code's difference from it on single points in r²SCAN. The HSE06 value comes from the same code and supercells as its levels, with no dispersion forces. The rev-vdW-DF2 value comes from single points in VASP on r²SCAN's structures and spins, at each charge within 0.5 eV of the lowest in r²SCAN. HSE06's and rev-vdW-DF2's formation energies haven't been checked against measurements.", "r²SCAN+rVV10": {"program": "VASP, shifted towards our DFT code", "charge": 0, "energy_eV": 3.72}, "HSE06": {"program": "our DFT code", "charge": 0, "energy_eV": 3.9, "by_charge_with_fermi_level_at_valence_band_top_eV": {"+1": 3.88, "0": 3.9, "−2": 6.13}}, "rev-vdW-DF2": {"program": "VASP, shifted towards our DFT code", "charge": 0, "energy_eV": 3.31}, "agreement": {"on_the_sign": "they agree", "spread_eV": 0.59, "spread_as_percent_of_the_mean_size": 16}}, "explaining_quantities": {"about": "These are for the first supercell, and the charges that came out stable, except those whose energy is only an estimate. Each functional relaxes from the last one's structure, and stops once it's predicted to gain under 8 meV more (16 in r²SCAN, after its first step), so distances may be a few hundredths of an Å off its own minimum, or still the last one's. One k-point can split bonds that should be equal, by as much as 6% for a soft centre in a narrow gap, and so a splitting of that size doesn't show a real distortion. A guest's move off its site may be false too. Orbitals are Kohn–Sham ones at the supercell's one k-point, which misses the band edges, and count from that functional's own valence-band top with no correction for the cell's charge, so they aren't transition levels. The nearest atoms needn't all be bonded.", "host_band_edges_on_r²SCAN+rVV10's_structure_with_the_mean_potentials_aligned": {"r²SCAN+rVV10": {"valence_band_top_eV": 0.0, "conduction_band_bottom_eV": 1.13}, "HSE06": {"valence_band_top_eV": -0.26, "conduction_band_bottom_eV": 1.17}}, "host_static_permittivity_in_r²SCAN_principal_values": [11.3, 11.3, 11.3], "r²SCAN+rVV10": {"moments_and_shares": "within VASP's atomic spheres", "by_charge": {"+1": {"nearest_atoms_Å": {"Al": [1.95, 1.95], "Sb": [2.04, 3.54]}, "largest_move_of_a_host_atom_Å": 0.8, "the_cell's_moment_μB": 1, "moment_on_the_guest_μB": 0.3, "highest_filled_orbital": {"eV": -0.46, "percent_on_the_guest": 12}, "lowest_empty_orbital": {"eV": 0.33, "percent_on_the_guest": 18}}, "0": {"no_atom_moved_in_this_functional": true, "nearest_atoms_Å": {"Al": [1.95, 2.0, 2.01, 2.04]}, "largest_move_of_a_host_atom_Å": 3.13, "the_cell's_moment_μB": 0, "highest_filled_orbital": {"eV": -0.36, "percent_on_the_guest": 3}, "lowest_empty_orbital": {"eV": 1.4, "percent_on_the_guest": 2}}, "-2": {"nearest_atoms_Å": {"Al": [1.94, 1.99, 1.99], "As": [2.08]}, "largest_move_of_a_host_atom_Å": 1.34, "the_cell's_moment_μB": 0, "highest_filled_orbital": {"eV": 0.41, "percent_on_the_guest": 14}, "lowest_empty_orbital": {"eV": 1.69, "percent_on_the_guest": 0}}}}, "HSE06": {"moments_and_shares": "Hirshfeld's and Voronoi's, in our DFT code", "by_charge": {"+1": {"nearest_atoms_Å": {"Al": [1.95, 1.95], "Sb": [2.03, 3.55]}, "largest_move_of_a_host_atom_Å": 0.81, "the_cell's_moment_μB": 1, "moment_on_the_guest_μB": 0.48, "highest_filled_orbital": {"eV": -0.48, "percent_on_the_guest": 10}, "lowest_empty_orbital": {"eV": 0.66, "percent_on_the_guest": 17}}, "0": {"nearest_atoms_Å": {"Al": [1.95, 2.01, 2.01, 2.05]}, "largest_move_of_a_host_atom_Å": 3.12, "the_cell's_moment_μB": 0, "highest_filled_orbital": {"eV": -0.38, "percent_on_the_guest": 2}, "lowest_empty_orbital": {"eV": 1.77, "percent_on_the_guest": 2}}, "-2": {"nearest_atoms_Å": {"Al": [1.94, 1.99, 2.0], "As": [2.07]}, "largest_move_of_a_host_atom_Å": 1.34, "the_cell's_moment_μB": 0, "highest_filled_orbital": {"eV": 0.42, "percent_on_the_guest": 11}, "lowest_empty_orbital": {"eV": 2.02, "percent_on_the_guest": 1}}}}, "DD-RSH-CAM": {"moments_and_shares": "Hirshfeld's and Voronoi's, in our DFT code", "by_charge": {"+2": {"nearest_atoms_Å": {"Al": [2.03, 2.04, 2.04], "Sb": [2.26]}, "largest_move_of_a_host_atom_Å": 2.19, "the_cell's_moment_μB": 0, "highest_filled_orbital": {"eV": -0.45, "percent_on_the_guest": 1}, "lowest_empty_orbital": {"percent_on_the_guest": 4}}, "+1": {"nearest_atoms_Å": {"Al": [1.95, 1.95], "Sb": [2.03, 3.55]}, "largest_move_of_a_host_atom_Å": 0.81, "the_cell's_moment_μB": 1, "moment_on_the_guest_μB": 0.5, "highest_filled_orbital": {"eV": -0.48, "percent_on_the_guest": 9}, "lowest_empty_orbital": {"eV": 0.75, "percent_on_the_guest": 15}}, "0": {"nearest_atoms_Å": {"Al": [1.95, 2.0, 2.01, 2.05]}, "largest_move_of_a_host_atom_Å": 3.13, "the_cell's_moment_μB": 0, "highest_filled_orbital": {"eV": -0.38, "percent_on_the_guest": 2}, "lowest_empty_orbital": {"eV": 1.83, "percent_on_the_guest": 2}}, "-2": {"nearest_atoms_Å": {"Al": [1.94, 1.99, 2.0], "As": [2.07]}, "largest_move_of_a_host_atom_Å": 1.33, "the_cell's_moment_μB": 0, "highest_filled_orbital": {"eV": 0.39, "percent_on_the_guest": 11}, "lowest_empty_orbital": {"eV": 2.07, "percent_on_the_guest": 1}}}}}, "structure": {"host": {"relaxed_in": "r²SCAN+rVV10", "relaxed_by": "our DFT code", "cell": {"a": 6.035}, "sites": [["Al", "4e", 0.2401, 0.2401, 0.2401], ["Sb", "3c", 0, 0.5, 0.5], ["As", "1a", 0, 0, 0]], "starting_structure": "an ordered model of a disordered alloy, made by putting other elements into a structure from the Materials Project or the Crystallography Open Database and relaxing it with the learned potential PET-OMat"}, "defect_in_r²SCAN+rVV10": {"supercell_vectors_Å": [[-6.035, -6.035, 6.035], [-6.035, 6.035, 6.035], [-6.035, 0.0, -12.07]], "the_16_nearest_atoms_from_the_guest_by_charge_Å": {"+1": [["Al", -0.58, -1.41, 1.21], ["Al", -0.58, 1.42, -1.2], ["Sb", 2.04, -0.04, 0.01], ["Sb", -1.86, -0.02, -3.01], ["Sb", -1.86, 0.02, 3.03], ["As", -1.91, 3.08, 0.07], ["As", -1.93, -3.09, 0.01], ["Al", 3.12, 1.84, 1.53], ["Al", 3.07, -1.86, -1.6], ["Al", -3.3, -1.6, -1.45], ["Al", -3.32, 1.6, 1.5], ["Sb", 1.22, -2.83, 2.78], ["Sb", 1.13, 2.86, -2.82], ["Sb", 1.13, -3.0, -2.97], ["Sb", 1.25, 3.01, 2.97], ["Al", -0.33, 4.46, 1.41]], "0": [["Al", -1.2, -0.96, 1.19], ["Al", 1.13, 1.05, 1.27], ["Al", -1.28, 1.05, -1.13], ["Al", 1.01, -1.45, -1.03], ["As", -0.96, -3.3, 0.94], ["Sb", -0.13, 2.65, -2.91], ["Sb", 2.92, 2.66, 0.14], ["Sb", 2.81, -0.43, -2.84], ["Sb", -0.11, 2.62, 3.1], ["Sb", -3.1, 2.63, 0.1], ["Sb", 2.77, -0.28, 3.02], ["Sb", -3.05, -0.29, -2.76], ["Sb", 2.73, -3.27, 0.12], ["Sb", -0.14, -3.25, -2.76], ["Sb", -3.04, -0.32, 3.06], ["Al", 1.43, 4.17, -1.42]], "-2": [["Al", 0.85, 1.52, 0.85], ["Al", -1.56, -0.91, 0.82], ["Al", 0.82, -0.9, -1.58], ["As", -1.46, 0.2, -1.46], ["Sb", 2.54, 0.39, 2.55], ["Sb", 2.53, -2.68, -0.53], ["Sb", -0.5, -2.69, 2.53], ["Al", -2.27, 2.24, -2.29], ["Sb", -0.5, 3.32, 2.4], ["Sb", 2.41, 3.31, -0.49], ["Sb", -3.44, 0.33, 2.36], ["Sb", 2.41, 0.35, -3.41], ["Al", 4.04, -1.08, 0.93], ["Sb", -3.43, -2.6, -0.42], ["Al", 0.97, -1.11, 4.07], ["Sb", -0.41, -2.6, -3.44]]}}}, "notes": {"on all the methods": ["Charges from +4 to −2 were calculated, in a supercell of 48 atoms whose images lie 10.5 Å apart. There, at one mean-value k-point, away from Γ, VASP relaxed 202 defect structures with PBEsol, and then, with r²SCAN+rVV10, the best at each charge that the defect held. A relaxation stops, often at its first step in the second functional, once it is predicted to gain under 4 meV more in the first or 8 meV in the second (16 after its first step), and that gain is counted. One that runs out of steps may have up to 50 meV left. The size correction (after Kumagai and Oba) uses a static permittivity of 11.3. Of the structures in PBEsol, 120 began from random places, at charges of +2, +1, 0, −1 and −2, and one of these came to no usable end. An earlier best structure at each such charge was also relaxed further in PBEsol, towards a tolerance of 0.2 meV. Where PBEsol left other forms near the best there, the lowest few were relaxed in r²SCAN+rVV10 too. Last, eight in PBEsol began from the best structure of a nearby charge. That stage, with its finds carried to nearby charges, lowered the first supercell's own state by 0.22 eV at +2, 0.13 eV at +1 and 0.31 eV at 0. Since the first supercell's size can decide between close structures, three more of them, at charges of +1 and −1, were relaxed in r²SCAN+rVV10 in a larger one too. For the charge +1 such a structure lies 0.18 eV (12% of HSE06's gap) below the earlier choice there, and 0.19 eV below it in the first supercell. It takes that one's place in both cells. Unless it was supplied later, a structure that was replaced didn't go on to the hybrids, in which it could be the lower. After all that, one more structure was supplied, since other runs of ours suggested a lower state or a further stable charge. At 0 there was one that we had reached by relaxations, at this charge or others, from a starting structure with the guest in a host atom's place and that atom beside it. That one was relaxed in r²SCAN+rVV10 in the first supercell and, if it was sound there, in the larger one, which decides. That lowered r²SCAN+rVV10's own state by 0.18 eV at 0. Each form that we had reached so was also tried in PBEsol at any nearby charge where it seemed promising, and only the best were supplied.", "But for what was supplied, only its likeliest places and some random ones were calculated, so a lower one may have been missed.", "A guest that takes a host atom's site, and leaves that atom between the others, can count as this defect too, but the search often misses such forms. The values aren't compared with those of the two as separate defects, which may cost less.", "At a charge of 0 it has in effect taken one As's site in the first supercell, so the atom without a site is the host's.", "Only the nearest neighbours are listed, so longer bonds may be left out.", "Every value leaves out spin–orbit coupling, which in r²SCAN+rVV10 narrows the host's gap by 0.18 eV (16%).", "The host was relaxed with its symmetry kept. On a coarser k-mesh that both codes took, VASP's gap with the supercell's PAW files differs from our DFT code's in HSE06 by +0.018 eV (+1.3%), and in DD-RSH-CAM by +0.088 eV (+6.0%). The conduction-band bottom is set by our DFT code's gap, so depths below it from VASP's cells would change by as much against VASP's own.", "DD-RSH-CAM's share of exact exchange comes from the electronic permittivity in r²SCAN, and wasn't made self-consistent. Fitted to the screening in the random-phase approximation on r²SCAN's bands, its inverse range is 1.16 Å⁻¹.", "The search can still miss a lower structure. In 91 settled defects of a random sample, twelve further random starting structures at each charge that they held lowered the least energy at some Fermi level by over 0.1 eV in 11, in r²SCAN's first supercell. The median of those falls was 0.4 eV (17% of the gap), and the largest 1.9 eV. Counting unstable charges too, 27 of 424 states fell by over 0.1 eV. This record's search had one more round than was tested there, and how often that still misses a structure wasn't measured.", "At a charge of +2, +1 and 0, the search's last stage replaced its earlier state, for a gain of under 0.5 eV. That earlier state could still be the lower in a larger supercell or a hybrid.", "To scale any error here, 0.1 eV is 7% of this crystal's gap in HSE06. The tests and other runs of ours that the methods' notes cite mostly used earlier builds of the programs."], "on r²SCAN+rVV10": ["Unless it is said below, a deep level stays put while those edges move, so its depth changes by that edge's shift.", "With r²SCAN+rVV10, VASP also relaxed the states that are stable or nearly so in a larger supercell, of 96 atoms whose images lie 14.8 Å apart, and corrected them likewise. That changed their energies by +0.06 eV at +2, 0.00 eV at +1, −0.01 eV at 0, −0.05 eV at −1 and −0.04 eV at −2. In that cell they and the perfect crystal were last relaxed with four k-points in place of one, which by itself changed their energies by up to 0.14 eV. The results include those changes, while the structures and the relaxation that follows a capture are the first cell's. Any other charge takes the change of the nearest one that was repeated, or of that one's earlier structure where the larger cell chose another. Counting from the valence-band top, and with the structures that the larger cell chose, the first cell alone gave (+1/0) at 0.21 eV; (0/−2) at 1.16 eV.", "The level (0/−2) takes more than one electron at once, but there the charge −1 lies 0.02 eV higher, so near that a negative U isn't shown.", "At a charge of +1, with one unpaired electron and 54% of the atoms' spin on one C, it has 2 Al at 1.95 Å and 1 Sb at 2.04 Å, and one Sb atom has moved 0.8 Å away from it. At a charge of 0, it has 4 Al at 1.95 to 2.04 Å, and one As atom has moved 3.1 Å away from it, and one As and one Sb have formed a bond of 2.62 Å. At a charge of −2, it has 3 Al at 1.94 to 1.99 Å and 1 As at 2.08 Å, and one As atom has moved 1.3 Å away from it.", "At a charge of +2 it or the atoms near it can rearrange, but the best such structure that was found misses being stable by 0.06 eV where it comes nearest: it has 3 Al at 2.04 Å and 1 Sb at 2.27 Å, and one Sb atom has moved 2.2 Å away from it, and two Sb have formed a bond of 3.13 Å.", "The atoms then move, by 1.8 amu^½ Å in mass-weighted distance, and give 0.15 eV to phonons, so the emission peaks at 0.98 eV. Of that relaxation, 0.03 eV is the correction for the cell's size, mostly for the ions' polarisation beyond it. The motion and its forces are only those within the cell. By the forces that set off that motion, the phonons' mean energy is 42 meV, and so the Huang–Rhys factor is 3.6. That makes the band 0.19 eV wide at half its height in the cold, and 0.23 eV at 300 K. The two states' parabolas cross 1.6 eV up, which is the classical barrier to capture without light. Any error in HSE06's gap passes into these energies. That isn't among the levels above, since the state at a charge of −1 misses being stable by 0.02 eV where it comes nearest. In that state, with one unpaired electron and 52% of the atoms' spin on one As, it has 3 Al at 1.97 to 2.03 Å and 1 As at 1.99 Å, and one As atom has moved 1.4 Å away from it. Stiff modes rule the phonons' mean energy, so the Huang–Rhys factor is a lower bound. In our tests of an earlier version of this method in GaN, emission peaks were 0.15 to 0.9 eV too low, or 4 to 26% of its gap.", "At a charge of +4 and +2 at least one starting structure didn't settle, or moved atoms too far out for this cell, and is left out. That near the conduction-band bottom, and at so high a charge, (0/−2) may not lie in the gap at all, given the error of the correction for the cell's size.", "With the Fermi level at the valence-band top, the formation energy is 6.28 eV at a charge of +4 and 5.53 eV at +3. By these runs those charges are never stable, and in a larger cell the defect may not keep them.", "The level (+1/0) lies inside r²SCAN's own valence band, and would leave the gap if it moved with that edge to HSE06's.", "The chemical potentials rest on energies at 0 K in r²SCAN+rVV10, by our DFT code, of the elements, the host and any competing phases, each relaxed within its symmetry and searched for lower magnetic states in small cells. Those phases were picked from lists of known and predicted crystals by earlier calculations and learned potentials' estimates, so one may have been missed. Unmeasured cells that seem to be only the host with a little of the guest weren't counted."], "on HSE06": ["Our DFT code then relaxed the perfect cell and nine of the defect's structures in HSE06, on the same lattice but without dispersion forces. The perfect cell's atoms moved by up to 0.01 Å, which gained 0.00 eV, and the defect's structures were given the same moves beforehand. The valence-band top and the gap of 1.42 eV are HSE06's by our DFT code for the crystal's own cell, whose atoms were relaxed likewise, but on a k-mesh and with its symmetry kept. That hardly changed the gap.", "At each structure's end our DFT code searched for a lower electronic state, with the net spin free. The atoms were held in that search, so it can miss a state that is lower only once they have moved. For the states that count it found none more than 0.03 eV lower.", "Last, this hybrid relaxed the defect straight from each supplied structure. At 0 that gave the state that counts, whose gain on relaxing is from there.", "With r²SCAN+rVV10, VASP also relaxed the states that are stable or nearly so in a larger supercell, of 96 atoms whose images lie 14.8 Å apart, and corrected them likewise. That changed their energies by +0.06 eV at +2, 0.00 eV at +1, −0.01 eV at 0, −0.05 eV at −1 and −0.04 eV at −2. In that cell they and the perfect crystal were last relaxed with four k-points in place of one, which by itself changed their energies by up to 0.14 eV. HSE06 wasn't run in that cell, and its energies at those charges are given the same changes. Any other charge takes the change of the nearest one that was repeated, or of that one's earlier structure where the larger cell chose another.", "As the Fermi level rises through the gap, the defect's charge goes from +1 to 0, then −2. (+1/0) lies 0.02 eV above the valence-band top and 1.41 eV below the conduction-band bottom. (0/−2) lies 1.12 eV above the valence-band top and 0.31 eV below the conduction-band bottom. It takes more than one electron at once, but there the charge −1 lies 0.00 eV higher, so near that a negative U isn't shown.", "Counting from the valence-band top, the study from r²SCAN+rVV10's energies, in the same gap, has (+1/0) at 0.20 eV; (0/−2) at 1.14 eV.", "At a charge of +1, with one unpaired electron and 64% of the atoms' spin on one C and one Sb, it has 2 Al at 1.95 Å and 1 Sb at 2.03 Å, and one Sb atom has moved 0.8 Å away from it. At a charge of 0, it has 4 Al at 1.95 to 2.05 Å, and one As atom has moved 3.1 Å away from it, and one As and one Sb have formed a bond of 2.61 Å. At a charge of −2, it has 3 Al at 1.94 to 2.00 Å and 1 As at 2.07 Å, and one As atom has moved 1.3 Å away from it.", "At a charge of +2 it can rearrange, but the best such structure that was found misses being stable by 0.06 eV where it comes nearest: it has 3 Al at 2.04 Å and 1 Sb at 2.26 Å, and one Sb atom has moved 2.2 Å away from it, and two Sb have formed a bond of 3.11 Å.", "The defect's own relaxation in HSE06 gained 0.02 eV at +4, 0.02 eV at +3, 0.01 eV at +2, 0.01 eV at +1, 0.01 eV at 0, 0.01 eV at −1 and 0.01 eV at −2.", "The following capture's numbers are only for information, and aren't settled, since one of its two states isn't counted as stable. At a charge of −2 the defect can capture a hole from the valence-band top, which frees 1.12 eV. The atoms then move, by 1.9 amu^½ Å in mass-weighted distance, and give 0.21 eV to phonons, so the emission peaks at 0.90 eV. Of that relaxation, 0.02 eV is the correction for the cell's size, mostly for the ions' polarisation beyond it. The motion and its forces are only those within the cell. By the forces that set off that motion, the phonons' mean energy is 44 meV, and so the Huang–Rhys factor is 4.9. That makes the band 0.23 eV wide at half its height in the cold, and 0.27 eV at 300 K. The two states' parabolas cross 0.96 eV up, which is the classical barrier to capture without light. Any error in HSE06's gap passes into these energies. This capture is at the level (−1/−2), 1.12 eV above the valence-band top and 0.31 eV below the conduction-band bottom. That isn't among the levels above, since the state at a charge of −1 misses being stable by 0.00 eV where it comes nearest. In that state, with one unpaired electron and 43% of the atoms' spin on one As, it has 3 Al at 1.98 to 2.04 Å and 1 As at 1.98 Å, and one As atom has moved 1.4 Å away from it.", "At a charge of +4 and +2 at least one starting structure didn't settle, or moved atoms too far out for this cell, and is left out.", "The level (+1/0) lies so near the valence-band top that the charge +1 may not be stable."], "on DD-RSH-CAM": ["Our DFT code then relaxed the perfect cell and nine of the defect's structures in DD-RSH-CAM, on the same lattice but without dispersion forces. The perfect cell's atoms moved by up to 0.01 Å, which gained 0.00 eV, and the defect's structures were given the same moves beforehand. The valence-band top and the gap of 1.47 eV are DD-RSH-CAM's by our DFT code for the crystal's own cell, whose atoms were relaxed likewise, but on a k-mesh and with its symmetry kept. That hardly changed the gap. DD-RSH-CAM's share of exact exchange falls from 100% at short range to 10% at long range, which is the inverse of the crystal's electronic permittivity, and is half way between at 0.4 Å.", "At each structure's end our DFT code searched for a lower electronic state, with the net spin free. The atoms were held in that search, so it can miss a state that is lower only once they have moved. For the states that count it found none more than 0.03 eV lower.", "Last, this hybrid relaxed the defect straight from each supplied structure. At 0 that gave the state that counts, whose gain on relaxing is from there.", "With r²SCAN+rVV10, VASP also relaxed the states that are stable or nearly so in a larger supercell, of 96 atoms whose images lie 14.8 Å apart, and corrected them likewise. That changed their energies by +0.06 eV at +2, 0.00 eV at +1, −0.01 eV at 0, −0.05 eV at −1 and −0.04 eV at −2. In that cell they and the perfect crystal were last relaxed with four k-points in place of one, which by itself changed their energies by up to 0.14 eV. DD-RSH-CAM wasn't run in that cell, and its energies at those charges are given the same changes. Any other charge takes the change of the nearest one that was repeated, or of that one's earlier structure where the larger cell chose another.", "As the Fermi level rises through the gap, the defect's charge goes from +2 to +1, then 0, then −2. (+2/+1) lies 0.03 eV above the valence-band top and 1.44 eV below the conduction-band bottom. (+1/0) lies 0.07 eV above the valence-band top and 1.40 eV below the conduction-band bottom. (0/−2) lies 1.15 eV above the valence-band top and 0.32 eV below the conduction-band bottom. It takes more than one electron at once, but there the charge −1 lies 0.01 eV higher, so near that a negative U isn't shown.", "Counting from the valence-band top, the study from r²SCAN+rVV10's energies, in HSE06's gap of 1.4 eV, has (+1/0) at 0.20 eV; (0/−2) at 1.14 eV. That puts (+1/0) 1.22 eV and (0/−2) 0.28 eV below HSE06's conduction-band bottom.", "At a charge of +2, it has 3 Al at 2.04 Å and 1 Sb at 2.26 Å, and one Sb atom has moved 2.2 Å away from it, and two Sb have formed a bond of 3.11 Å. At a charge of +1, with one unpaired electron and 46% of the atoms' spin on one C, it has 2 Al at 1.95 Å and 1 Sb at 2.03 Å, and one Sb atom has moved 0.8 Å away from it. At a charge of 0, it has 4 Al at 1.95 to 2.05 Å, and one As atom has moved 3.1 Å away from it, and one As and one Sb have formed a bond of 2.61 Å. At a charge of −2, it has 3 Al at 1.94 to 2.00 Å and 1 As at 2.07 Å, and one As atom has moved 1.3 Å away from it.", "The defect's own relaxation in DD-RSH-CAM gained 0.01 eV at +4, 0.01 eV at +3, 0.01 eV at +2, 0.01 eV at +1, 0.01 eV at 0, 0.01 eV at −1 and 0.01 eV at −2.", "The following capture's numbers are only for information, and aren't settled, since one of its two states isn't counted as stable. At a charge of −2 the defect can capture a hole from the valence-band top, which frees 1.14 eV. The atoms then move, by 1.9 amu^½ Å in mass-weighted distance, and give 0.20 eV to phonons, so the emission peaks at 0.94 eV. Of that relaxation, 0.02 eV is the correction for the cell's size, mostly for the ions' polarisation beyond it. The motion and its forces are only those within the cell. By the forces that set off that motion, the phonons' mean energy is 43 meV, and so the Huang–Rhys factor is 4.7. That makes the band 0.22 eV wide at half its height in the cold, and 0.27 eV at 300 K. The two states' parabolas cross 1.1 eV up, which is the classical barrier to capture without light. Any error in DD-RSH-CAM's gap passes into these energies. This capture is at the level (−1/−2), 1.14 eV above the valence-band top and 0.33 eV below the conduction-band bottom. That isn't among the levels above, since the state at a charge of −1 misses being stable by 0.01 eV where it comes nearest. In that state, with one unpaired electron and 43% of the atoms' spin on one As, it has 3 Al at 1.98 to 2.04 Å and 1 As at 1.98 Å, and one As atom has moved 1.4 Å away from it.", "At a charge of +4 and +2 at least one starting structure didn't settle, or moved atoms too far out for this cell, and is left out. That near the valence-band top, and at so high a charge, (+2/+1) may not lie in the gap at all, given the error of the correction for the cell's size.", "The charge +1 is stable by only 0.02 eV, which is within this method's error, so it may not be stable at all.", "At a charge of +2 it has in effect taken one Sb's site in the first supercell, so the atom without a site is the host's."]}, "run_times": ["HSE06 single point, with a search for lower states, in our DFT code (48 atoms): 308 s on 8 vCPUs (Intel Xeon).", "HSE06 relaxation, with a search for lower states, in our DFT code, 9 runs (48 to 49 atoms): 180 to 1,427 s each on 8 vCPUs (AMD EPYC, Intel Xeon).", "HSE06 band edges of the host in our DFT code, 2 runs (8 atoms): 25 to 30 s each on 16 vCPUs (Intel Xeon).", "HSE06 relaxation of the host's own cell in our DFT code (8 atoms): 12 s on 8 vCPUs (Intel Xeon).", "DD-RSH-CAM single point, with a search for lower states, in our DFT code (48 atoms): 478 s on 8 vCPUs (Intel Xeon).", "DD-RSH-CAM relaxation, with a search for lower states, in our DFT code, 9 runs (48 to 49 atoms): 382 to 1,280 s each on 8 vCPUs (AMD EPYC, Intel Xeon).", "DD-RSH-CAM band edges of the host in our DFT code, 2 runs (8 atoms): 16 to 66 s each on 16 vCPUs (AMD EPYC, Intel Xeon).", "DD-RSH-CAM relaxation of the host's own cell in our DFT code (8 atoms): 22 s on 8 vCPUs (Intel Xeon).", "HSE06 relaxation, with a search for lower states, in our DFT code (49 atoms): 19 s on one H100.", "HSE06 single point, with a search for lower states, in our DFT code (49 atoms): 14 s on one H100.", "DD-RSH-CAM relaxation, with a search for lower states, in our DFT code (49 atoms): 19 s on one H100.", "DD-RSH-CAM single point, with a search for lower states, in our DFT code (49 atoms): 18 s on one H100.", "HSE06 single point of a reference in our DFT code (4 atoms): 16 s on 8 vCPUs (AMD EPYC).", "r²SCAN+rVV10 single point, with a search for lower states, in our DFT code, 4 runs (48 to 49 atoms): 36 to 58 s each on 8 vCPUs (AMD EPYC, AMD EPYC 9755, Intel Xeon).", "r²SCAN+rVV10 single point of a reference in our DFT code (4 atoms): 4 s on 8 vCPUs (AMD EPYC).", "G₀W₀ of the host in our DFT code (8 atoms): 25 s on 16 vCPUs (Intel Xeon).", "G₀W₀ of a doped supercell in our DFT code, 2 runs (49 atoms): 50 to 291 s each on 16 vCPUs (AMD EPYC, AMD EPYC 9755)."]}